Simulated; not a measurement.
{"formula": "MoSBr", "space_group": "F-43m", "property": "Seebeck coefficient against doping and temperature", "of": {"carriers": "electrons"}, "method": {"name": "Boltzmann equation at a constant relaxation time, on HSE06's bands with spin–orbit coupling, as our own script fitted them to its levels and r²SCAN's", "program": "The DFT code and BoltzTraP2 26.3.1", "known_error": "In our only tests with gaps over 1 eV in r²SCAN, on three oxides and TiCoSb, whose gaps reach 2.2 eV, it fell short of all 14 measured coefficients, typically by a third."}, "notes": ["BoltzTraP2 interpolated the bands from 35 k-points that symmetry leaves distinct, and misses further points near the edges by about 2 meV.", "Each mass is that of one parabolic band with as many electrons and the same conductivity or Seebeck coefficient.", "While one sign of carrier conducts, the coefficient depends on how the relaxation time changes with energy, and not on its length. The second set of values has scattering in proportion to the density of states, which in doped crystals missed measurements by more, nearly always falling short, and sometimes had the wrong sign.", "The highest power factor is sought among the dopings of 10¹⁷ to 10²¹ per cm³ that give the coefficient the carriers' own sign, and leave the Fermi level within 0.5 eV of the gap.", "Doping only moves the Fermi level in the static crystal's bands, which is crude at 10²¹ per cm³. Phonon drag and polarons are left out, and whether the crystal can be so doped or so heated isn't calculated."], "caution": "Some of these results are doubtful; see the notes after them.", "values": {"net_doping_per_cm3": [1e+18, 1e+19, 1e+20, 1e+21], "seebeck_coefficient_microvolt_per_K": {"300 K": [-549, -352, -167, -45], "600 K": [-638, -440, -246, -83], "900 K": [-686, -488, -292, -110]}, "seebeck_coefficient_with_scattering_by_density_of_states_microvolt_per_K": {"300 K": [-497, -301, -125, -15], "600 K": [-584, -386, -195, -39], "900 K": [-632, -434, -239, -65]}, "conductivity_over_relaxation_time_1e18_per_ohm_m_s": {"300 K": [0.037, 0.37, 3.6, 30], "600 K": [0.034, 0.34, 3.3, 28], "900 K": [0.03, 0.3, 3.0, 25]}, "undoped_seebeck_coefficient_microvolt_per_K": {"900 K": -958}, "undoped_seebeck_coefficient_with_scattering_by_density_of_states_microvolt_per_K": {"900 K": -972}, "undoped_conductivity_over_relaxation_time_1e18_per_ohm_m_s": {"900 K": 0.00054}, "undoped_carriers_of_each_sign_per_cm3": {"900 K": 1.7e+16}, "fermi_level_above_the_conduction_band_bottom_eV": {"300 K": [-0.1, -0.04, 0.04, 0.21], "600 K": [-0.26, -0.14, -0.01, 0.2], "900 K": [-0.44, -0.26, -0.07, 0.17]}, "conductivity_mass_in_electron_masses": {"300 K": [0.76, 0.77, 0.78, 0.95], "600 K": [0.83, 0.83, 0.85, 1.0], "900 K": [0.93, 0.94, 0.95, 1.1]}, "seebeck_mass_in_electron_masses": {"300 K": [1.5, 1.5, 1.5, 1.5], "600 K": [1.5, 1.5, 1.5, 1.5], "900 K": [1.5, 1.5, 1.5, 1.4]}, "highest_power_factor_over_relaxation_time_1e10_W_per_m_K2_s": {"300 K": 10, "600 K": 25, "900 K": 36}, "doping_at_that_power_factor_per_cm3": {"300 K": 2e+20, "600 K": 3e+20, "900 K": 4e+20}, "seebeck_coefficient_at_that_power_factor_microvolt_per_K": {"300 K": -138, "600 K": -155, "900 K": -170}, "gap_of_these_bands_eV": 1.72}, "structure": {"cell": {"a": 10.027}, "sites": [["Mo", "16e", 0.0976, 0.0976, 0.0976], ["S", "16e", 0.8689, 0.8689, 0.8689], ["Br", "16e", 0.3718, 0.3718, 0.3718]], "relaxed_in": "r²SCAN", "starting_structure": "a calculated one from the Materials Project"}, "ground_state": {"method": "r²SCAN", "program": "dft", "energy_above_hull_meV_per_atom": 0, "magnetic_order": "none"}, "notes_on_the_results": {"notes": ["The bands are r²SCAN's, corrected by a fit to HSE06's own levels at 35 k-points. Near the edges the fit misses a point that is left out of it by about 1 meV, on average.", "The bands have a gap of 1.72 eV, against a gap of 1.03 eV in r²SCAN with spin–orbit coupling.", "Within 0.3 eV of their bottom, the conduction bands have minima at X (3 valleys). Valleys with a barrier of under 15 meV between them count as one.", "The undoped values hang on the gap, and the coefficient above all on the assumption that electrons and holes have the same relaxation time. At 900 K they hold only for a perfect crystal, since a real one's defects can outnumber so few carriers. At 900 K the coefficient can be tens of μV/K off, since the sums count no state over 18 kT from the Fermi level. At 300 and 600 K the gap is too wide for the sums to give them.", "The remaining notes are on the crystal's structure and ground state.", "At its size, the gap in r²SCAN is typically 20 to 40% too narrow, by our tests, and can be under half the real one."]}, "run_times": {"this_property": ["r²SCAN+SOC single point with band energies, 2 runs (12 atoms, 4×4×4 k-mesh): 13 s (bands at 16 k-points) and 16 s (bands at 47 k-points) on 16 vCPUs (AMD EPYC).", "r²SCAN+SOC single point with band energies, 2 runs (12 atoms, 4×4×4 k-mesh): 21 s (bands at 4 k-points) and 29 s (bands at 3 k-points) on 4 vCPUs (AMD EPYC).", "Gaussian-process model of a hybrid's correction to the bands, 3 runs: 2 s each on 4 vCPUs (AMD EPYC), summing to 6 s.", "HSE06+SOC single point with band energies, 2 runs (12 atoms, 16 k-points, light settings): 2.0 min (bands at 18 k-points) and 2.1 min (bands at 14 k-points) on 16 vCPUs (AMD EPYC).", "BoltzTraP2, band interpolation and Boltzmann transport (12 atoms, 14 bands, 35 irreducible k-points): 6 s on 4 vCPUs (AMD EPYC).", "BoltzTraP2, band interpolation and search for valleys (12 atoms, 14 bands, 35 irreducible k-points): 2 s on 4 vCPUs (AMD EPYC).", "Together these used 78 vCPU-minutes."]}}